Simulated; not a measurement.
{"formula": "Rb4PoSe", "space_group": "P4/mmm", "property": "spin–orbit splittings at the band edges", "method": {"name": "r²SCAN with spin–orbit coupling", "program": "dft", "known_error": "In our tests on 11 semiconductors with no atom heavier than tellurium, r²SCAN's split-off energies were typically 5% under the measured ones (in Carrier and Wei, arXiv:cond-mat/0403409), while its gaps are usually too narrow, and its spin splittings have had only one test against measurement (Sakano et al., arXiv:1205.3005)."}, "notes": ["The bands, and so the gap, were made self-consistent with spin–orbit coupling, with no atom moved.", "The crystal has an inversion, which with time reversal keeps every level twofold, so no band's spins are split.", "The remaining notes are on the crystal's structure and ground state.", "Nearly all the compounds of Po from which the hull is built are copies of like elements' compounds, so a missing competing phase is likelier than usual.", "Without spin–orbit coupling, the gap in r²SCAN+rVV10 of a compound of Pb, Bi or Po can be far wider than the real one, as it is in PbTe and Bi₂Te₃.", "With spin–orbit coupling a gap in r²SCAN+rVV10 is usually too narrow, so it needn't be nearer the real one than the gap without."], "values": {"r²SCAN_gap_without_the_coupling_eV": 1.94, "r²SCAN_gap_with_the_coupling_eV": 1.43, "valence_top_at": "Γ", "conduction_bottom_at": "Γ", "valence_spin_splitting_meV": 0, "valence_spin_splitting_coefficient_α_eV_Å": 0, "conduction_spin_splitting_meV": 0, "conduction_spin_splitting_coefficient_α_eV_Å": 0}, "structure": {"cell": {"a": 5.856, "c": 8.372}, "sites": [["Rb", "4i", 0, 0.5, 0.267], ["Po", "1a", 0, 0, 0], ["Se", "1d", 0.5, 0.5, 0.5]], "relaxed_in": "r²SCAN+rVV10", "starting_structure": "a guess, made by putting other elements into another crystal's structure, with its cell estimated from like compounds, by learned potentials and a fit to DFT's volumes"}, "ground_state": {"method": "r²SCAN+rVV10", "program": "dft", "energy_above_hull_meV_per_atom": 19, "magnetic_order": "none"}, "notes_on_the_results": {"notes": ["Without the coupling, neither edge is a threefold level that lies clear of the other bands, so no split-off energy is given."]}, "run_times": {"this_property": ["r²SCAN single point, 2 runs (6 atoms): 7 s (36 k-points) and 15 s (150 k-points) on 4 vCPUs (Intel Xeon).", "r²SCAN single point with band energies, 2 runs (6 atoms, 36 k-points): 20 s (bands at 64 k-points) and 21 s (bands at 31 k-points) on 4 vCPUs (Intel Xeon).", "r²SCAN+SOC single point with band energies (6 atoms, 36 k-points, with a search for the band edges over many further k-points): 71 s on 16 vCPUs (Intel Xeon).", "Together these used 23 vCPU-minutes."]}}